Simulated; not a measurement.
{"formula": "LaFeSn", "space_group": "P4/nmm", "property": "Bader charges", "method": {"name": "r²SCAN, with Bader's analysis of the density", "program": "our DFT code", "known_error": "In our tests on over 100 crystals, our DFT code's and VASP's mean charges of an element differed by 0.01 e in the median, and by about 0.3 e at most, in perchlorates, where our DFT code's match a calculation with all the electrons."}, "notes": ["A Bader charge is not an oxidation state: in a salt it's usually smaller, and in an alloy it also counts how the atoms share the space.", "Our own script averages the atoms' charges, and gives any maximum of the density on a bond between two like atoms of a non-metal or metalloid to those atoms.", "Electrons between the atoms, as in an electride, count as an atom's unless the density has a maximum there.", "The values leave out spin–orbit coupling.", "The remaining notes are on the crystal's structure and ground state.", "r²SCAN puts the magnetic metals Cr, Fe and Co too low in energy beside many of their compounds, so one that has been made can seem unstable, most of all where that element is among its competing phases.", "r²SCAN can give a metal moments that are too large, or that the real one lacks, and can choose the wrong order."], "caution": "The crystal's structure or ground state is in some doubt; see the notes after the results.", "values": {"mean_charges_e": {"La": 1.32, "Fe": -0.14, "Sn": -1.18}, "mean_basin_volumes_Å3": {"La": 25.9, "Fe": 16.6, "Sn": 33.9}}, "structure": {"origin_choice": 2, "cell": {"a": 4.638, "c": 7.113}, "sites": [["La", "2c", 0.25, 0.25, 0.3025], ["Fe", "2a", 0.75, 0.25, 0], ["Sn", "2c", 0.25, 0.25, 0.7928]], "relaxed_in": "r²SCAN", "starting_structure": "a guess, made by putting other elements into a known structure and scaling its cell"}, "ground_state": {"method": "r²SCAN", "program": "our DFT code", "energy_above_hull_meV_per_atom": 232, "magnetic_order": "antiferromagnetic"}, "notes_on_the_results": {"notes": ["The remaining notes are on the crystal's structure and ground state.", "In its magnetic order, a distortion strains the crystal by up to 1.6% and shifts atoms by up to 0.06 Å, which is averaged out in the structure that is given."]}, "run_times": {"this_property": ["Our DFT code, r²SCAN single point with Bader charges (12 atoms, 288 k-points, spin-polarised): 59 s on 16 vCPUs (AMD EPYC)."]}}